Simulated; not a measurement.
{"formula": "LaPt2", "space_group": "Fd-3m", "property": "relaxed structure and ground state", "method": {"name": "RPBE", "program": "dft", "in_general": "The crystal is relaxed with density functional theory in a plane-wave PAW code, using RPBE, a GGA functional, with spin. DFT starts from a learned potential's guess (PET-MAD or PET-OMat) where that lies near the starting structure, and from the starting structure too where the guess goes far. A few collinear magnetic orders are tried wherever a moment survives, and the relaxation keeps the starting symmetry unless such an order lowers it. All this is at 0 K, for perfectly ordered crystals, without zero-point energy, spin–orbit coupling, a Hubbard U or long-range dispersion forces."}, "values": {"volume_Å3_per_atom": 20.69, "density_g_per_cm3": 14.15, "formation_energy_eV_per_atom": -1.06, "band_gap_eV": 0.0, "magnetic_order": "none"}, "structure": {"origin_choice": 2, "cell": {"a": 7.919}, "sites": [["La", "8a", 0.125, 0.125, 0.125], ["Pt", "16d", 0.5, 0.5, 0.5]], "relaxed_in": "RPBE", "starting_structure": "a measured one from the Crystallography Open Database", "before_relaxation": {"space_group": "Fd-3m", "origin_choice": 2, "cell": {"a": 7.781}, "sites": [["La", "8a", 0.125, 0.125, 0.125], ["Pt", "16d", 0.5, 0.5, 0.5]]}}, "measured": ["Measured at an unlisted temperature: a = 7.781 Å (Erdmann and Keller, Journal of Solid State Chemistry 7, 40, 1973; COD 1523578). The relaxed volume is 5.4% larger."], "notes_on_the_results": {"notes": ["Relaxed LaPt₂: space group Fd-3m, 6 atoms in the primitive cell, 20.69 Å³ per atom, 14.15 g/cm³", "Neighbours: La has 12 Pt at 3.28 Å and 4 La at 3.43 Å. Pt has 6 Pt at 2.80 Å and 6 La at 3.28 Å [icosahedron].", "Formation energy: −1.060 eV per atom, from double hcp La (space group P6_3/mmc) and fcc Pt (space group Fm-3m).", "Magnetism: no moments. No lower state came from starting with parallel spins.", "Band gap (RPBE): none, so it is a metal. The density of states at the Fermi level, averaged over about 0.1 eV, is 0.31 per eV per atom."]}, "run_times": {"this_calculation": ["RPBE single point, 5 runs (6 atoms): from 3 s (7×7×7 k-mesh, spin-polarised, light settings) to 4 s (9×9×9 k-mesh) on 4 vCPUs (AMD EPYC), summing to 19 s.", "RPBE relaxation (6 atoms, 7×7×7 k-mesh, 6 steps): 6 s on 4 vCPUs (AMD EPYC).", "RPBE single point with band energies (6 atoms, 7×7×7 k-mesh, bands at 72 k-points): 5 s on 4 vCPUs (AMD EPYC).", "Together these used 2.0 vCPU-minutes."]}}